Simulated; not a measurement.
{"formula": "C16H15NO4S", "space_group": "P-1", "property": "effective masses", "method": {"name": "r²SCAN+rVV10 without spin–orbit coupling or phonons, as the bare bands' conductivity masses, averaged over each edge's carriers at 300 K", "program": "The DFT code and BoltzTraP2 26.3.1"}, "notes": ["A carrier's mass is the harmonic mean over directions.", "The distance to the next band is the least at one k-point, among the states within 0.1 eV of the edge.", "A density-of-states mass gives the effective density of states at 300 K, and can lie under the conductivity mass where a band isn't parabolic.", "Coordinates of k are in the reciprocal axes of the conventional cell.", "The remaining notes are on the crystal's structure and ground state.", "In a crystal of molecules, the gap in r²SCAN+rVV10 was typically 35 to 45% narrower than by G₀W₀ in our tests."], "values": {"electron_mass_mₑ": 5.3, "electron_masses_by_direction_mₑ": {"at 13° from the normal to the ac plane": 2.5, "at 11° from c": 9.5, "at 4° from the normal to the bc plane": 15}, "electron_density_of_states_mass_mₑ": 4.8, "effective_density_of_conduction_states_at_300_K_per_cm3": 2.6e+20, "conduction_bottom_at": "zone-boundary point k = (0.5, 0.5, 0.5)", "distance_to_the_next_conduction_band_eV": 0.09, "hole_mass_mₑ": 13, "hole_masses_by_direction_mₑ": {"at 3° from a": 5.8, "at 12° from the normal to the ac plane": 26, "at 13° from c": 42}, "hole_density_of_states_mass_mₑ": 9.3, "effective_density_of_valence_states_at_300_K_per_cm3": 7.1e+20, "valence_top_at": "zone-boundary point k = (0.5, 0.5, 0.5)", "distance_to_the_next_valence_band_eV": 0.03}, "structure": {"cell": {"a": 7.637, "b": 8.492, "c": 11.044, "alpha": 84.12, "beta": 81.85, "gamma": 81.21}, "sites": [["C", "2i", 0.0163, 0.4003, 0.2017], ["C", "2i", 0.0105, 0.8913, 0.3479], ["C", "2i", 0.0292, 0.5551, 0.1509], ["C", "2i", 0.0367, 0.7635, 0.4365], ["C", "2i", 0.1203, 0.3472, 0.8866], ["C", "2i", 0.1499, 0.9197, 0.2563], ["C", "2i", 0.1456, 0.6595, 0.7844], ["C", "2i", 0.2036, 0.6681, 0.4342], ["C", "2i", 0.2235, 0.061, 0.9018], ["C", "2i", 0.2616, 0.1838, 0.4644], ["C", "2i", 0.2815, 0.4104, 0.8781], ["C", "2i", 0.2933, 0.5658, 0.8269], ["C", "2i", 0.3162, 0.825, 0.2521], ["C", "2i", 0.3413, 0.6995, 0.3436], ["C", "2i", 0.3789, 0.0858, 0.8012], ["C", "2i", 0.4622, 0.86, 0.1517], ["H", "2i", -0.0125, 0.163, 0.9826], ["H", "2i", 0.1167, 0.0318, 0.6503], ["H", "2i", 0.134, 0.3263, 0.2303], ["H", "2i", 0.1547, 0.6029, 0.1419], ["H", "2i", 0.1292, 0.0184, 0.1867], ["H", "2i", 0.1575, 0.7796, 0.7441], ["H", "2i", 0.2204, 0.5695, 0.504], ["H", "2i", 0.2544, 0.0596, 0.4503], ["H", "2i", 0.3256, 0.188, 0.5464], ["H", "2i", 0.3289, 0.177, 0.7322], ["H", "2i", 0.3404, 0.2363, 0.3852], ["H", "2i", 0.4182, 0.6134, 0.8232], ["H", "2i", 0.4081, 0.954, 0.0868], ["H", "2i", 0.4699, 0.6244, 0.3434], ["H", "2i", 0.4778, 0.8644, 0.8075], ["O", "2i", 0.0899, 0.2778, 0.4724], ["O", "2i", 0.2048, 0.9245, 0.9469], ["O", "2i", 0.3977, 0.2366, 0.071], ["O", "2i", 0.4349, 0.9439, 0.7437], ["N", "2i", 0.1055, 0.1893, 0.933], ["S", "2i", 0.4703, 0.3087, 0.9469]], "relaxed_in": "r²SCAN+rVV10", "starting_structure": "a measured one from the Crystallography Open Database"}, "ground_state": {"method": "r²SCAN+rVV10", "program": "dft", "energy_above_hull_meV_per_atom": 233, "magnetic_order": "none"}, "notes_on_the_results": {"notes": ["The remaining notes are on the crystal's structure and ground state.", "Its volume ends 5% smaller than in the measured structure from which it began. The calculation leaves out thermal and zero-point expansion."], "on_the_method": {"known_error": "We have no test on crystals of molecules or on bands as narrow as its electrons' and holes', whose masses depend strongly on the functional, and whose real carriers often hop as small polarons."}}, "run_times": {"this_property": ["r²SCAN+rVV10 single point with band energies, 5 runs (74 atoms, 18 k-points): from 30 s (bands at 285 k-points) to 3.9 min (bands at 320 k-points) on 16 vCPUs, summing to 7.7 min.", "BoltzTraP2, band interpolation and Boltzmann transport (74 atoms, 6 bands, 291 irreducible k-points): 3 s on 4 vCPUs (AMD EPYC).", "Together these used 2.0 vCPU-hours."]}}